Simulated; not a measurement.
{"formula": "Sc6Zn2CO", "space_group": "Fm-3m", "property": "relaxed structure and formation energy", "method": {"name": "r²SCAN", "program": "dft", "known_error": "On alloys and other crystals with few anions or none in our tests, it missed measured formation enthalpies by 0.05 eV per atom and volumes by 1.5% on average. Its competing phases and elements may have used one too. Put on one zero, their energies agreed within 0.13 meV per atom in nine of ten, but about one magnetic run in fifty ended in another state."}, "notes": ["A learned potential took the relaxation's first steps, and DFT finished it. No distortion of lower symmetry was looked for, except any that an order of spins or orbitals brings, so the crystal may be unstable against one.", "The hull is built from a list of measured and predicted phases of these elements, in the same method. Most of those were relaxed by a learned potential and then loosely by DFT, which in a few left the potential's cell as it was.", "In our tests the cohesive energies of 22 transition metals missed by 0.4 eV per atom on average, and a compound carries its elements' errors in proportion.", "Our list of phases has no other structure of this formula, so none was compared."], "caution": "Some of these results are doubtful; see the notes after them.", "values": {"formation_energy_eV_per_atom": -1.06, "energy_above_hull_meV_per_atom": 0, "cohesive_energy_eV_per_atom": 4.82, "band_gap_eV": 0.0, "states_at_fermi_level_per_eV_per_atom": 0.24, "unenhanced_sommerfeld_coefficient_mJ_per_K2_per_mol_of_atoms": 0.56, "density_g_per_cm3": 4.12, "volume_Å3_per_atom": 17.26, "magnetic_order": "none", "dimensions_of_bonding": 3, "is_polar": false, "nearest_neighbours_Å": {"Sc–C": 2.2, "Sc–O": 2.22, "Sc–Zn": 3.12}, "neighbours": {"Sc": "1 C at 2.20 Å, 1 O at 2.22 Å (C–Sc–O 180°), 8 Sc (4 at 3.11 and 4 at 3.14 Å) and 4 Zn at 3.12 Å", "Zn": "12 Sc at 3.12 Å [cuboctahedron]", "C": "6 Sc at 2.20 Å [CSc₆ octahedron]", "O": "6 Sc at 2.22 Å [OSc₆ octahedron]"}, "lowest_mixture_of_other_formulas": [{"formula": "Sc2Zn", "space_group": "Pnma", "share_of_atoms": 0.6, "formation_energy_eV_per_atom": -0.295, "structure_is_from": "OQMD"}, {"formula": "Sc2CO", "space_group": "I4_1/amd", "share_of_atoms": 0.4, "formation_energy_eV_per_atom": -2.146, "structure_is_from": "our own calculations"}], "energy_above_that_mixture_meV_per_atom": -24}, "structure": {"cell": {"a": 8.839}, "sites": [["Sc", "24e", 0.2488, 0, 0], ["Zn", "8c", 0.25, 0.25, 0.25], ["C", "4a", 0, 0, 0], ["O", "4b", 0.5, 0.5, 0.5]], "relaxed_in": "r²SCAN", "before_relaxation": {"source": "a calculated one from the Alexandria database", "space_group": "Fm-3m", "cell": {"a": 8.888}, "sites": [["Sc", "24e", 0.2484, 0, 0], ["Zn", "8c", 0.25, 0.25, 0.25], ["C", "4a", 0, 0, 0], ["O", "4b", 0.5, 0.5, 0.5]]}}, "notes_on_the_results": {"notes": ["The states at the Fermi level are averaged over about 0.1 eV. Its bands overlap so little that this average may be what gives it most of them, so they and the Sommerfeld coefficient are only rough.", "The formation energy is relative to hcp Sc (ferromagnetic in r²SCAN, unlike the real metal; the moments lower that metal by about 40 meV per Sc atom), hcp Zn, graphite and O₂ molecules.", "The relaxed crystal is itself among the listed phases, one from Alexandria.", "No lower state came from starting with parallel spins.", "Any gap is under 0.05 eV, as the valence and conduction bands touch or nearly do."]}, "run_times": {"relaxation_and_ground_state": ["The learned potential PET-MAD, first guess at the structure, which DFT may not use (10 atoms): 11 s on 4 vCPUs (AMD EPYC).", "r²SCAN single point, 5 runs (10 atoms): from 8 s (6×6×6 k-mesh, light settings) to 12 s (6×6×6 k-mesh, spin-polarised, light settings) on 4 vCPUs (AMD EPYC), summing to 50 s.", "r²SCAN relaxation (10 atoms, 6×6×6 k-mesh, 5 steps): 11 s on 4 vCPUs (AMD EPYC).", "r²SCAN single point with band energies, 2 runs (10 atoms, 7×7×7 k-mesh): 9 s (bands at 8 k-points) and 15 s (bands at 68 k-points) on 4 vCPUs (AMD EPYC).", "r²SCAN single point with band energies (10 atoms, 7×7×7 k-mesh, bands at 178 k-points): 9 s on 16 vCPUs (AMD EPYC).", "Together these used 8.8 vCPU-minutes."]}}